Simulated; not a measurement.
{"formula": "Ba4OI6", "space_group": "P6_3mc", "property": "phonon spectrum", "method": {"name": "harmonic phonons by finite displacements in r²SCAN+rVV10", "program": "The DFT code for the forces and phonopy 4.13 for the interpolation, with our own scripts for the force constants and sums", "known_error": "In our tests of r²SCAN on insulators without moments, the highest optical frequency at Γ, without any longitudinal shift, was typically 1.3% from the measured one (91 crystals) and the entropy at 298 K 1.2% (62), with nine in ten within about 6 and 4%, but one soft polar mode was 30% too low."}, "notes": ["The force constants are from frozen waves at 4 distinct wavevectors, on a superlattice that is at least 16 Å across.", "The LO–TO splitting is from Born charges and ε∞ found by perturbation theory with r²SCAN.", "The optical frequencies at Γ are without the shift of the longitudinal modes.", "The sums over the modes are given whether or not the crystal survives to each temperature, and leave out anharmonicity and thermal expansion.", "An instability between the calculated wavevectors could be missed, as could a weak one to a uniform strain.", "The Debye temperature is that of a Debye spectrum with the same mean frequency, and can lie far from the usual one, which rests on the sound waves.", "The dispersion's lines are in the reciprocal axes of the conventional cell, and run from Γ up to the wave that doubles the primitive cell. A point with * is interpolated, which is least sure for the lowest branches, and can make a real mode imaginary. At ζ = 0 the longitudinal modes have their shift for that direction.", "The values leave out spin–orbit coupling.", "The remaining notes are on the crystal's structure and ground state.", "The gap of a halide in r²SCAN+rVV10 is typically 25 to 35% too narrow, by our tests.", "With spin–orbit coupling a gap in r²SCAN+rVV10 is usually too narrow, so it needn't be nearer the real one than the gap without."], "caution": "The crystal's structure or ground state is in some doubt; see the notes after the results.", "structure": {"cell": {"a": 10.879, "c": 8.428}, "sites": [["Ba", "2b", "1/3", "2/3", 0], ["Ba", "6c", 0.2041, 0.7959, 0.393], ["O", "2b", "1/3", "2/3", 0.2989], ["I", "6c", 0.1363, 0.8637, 0.0083], ["I", "6c", 0.4679, 0.5321, 0.6966]], "relaxed_in": "r²SCAN+rVV10", "starting_structure": "a measured one from the Crystallography Open Database"}, "values": {"has_imaginary_modes": false, "highest_frequency_cm-1": 318, "optical_frequencies_at_gamma_cm-1": [36, 36, 42, 42, 43, 43, 43, 49, 49, 51, 52, 52, 55, 56, 56, 57, 57, 59, 64, 64, 64, 64, 67, 70, 70, 70, 71, 71, 71, 74, 74, 74, 80, 80, 84, 84, 84, 87, 90, 93, 93, 96, 96, 98, 98, 100, 101, 101, 104, 105, 105, 107, 107, 108, 108, 137, 141, 288, 289, 290, 290, 294, 294], "highest_longitudinal_frequency_at_gamma_cm-1": 318, "frequencies_at_zone_boundary_cm-1": {"M": [21, 24, 27, 30, 38, 40, 41, 42, 43, 44, 46, 47, 48, 51, 55, 56, 57, 58, 58, 60, 63, 64, 64, 65, 66, 67, 70, 70, 72, 73, 74, 74, 75, 76, 78, 79, 79, 80, 81, 85, 86, 88, 89, 92, 93, 97, 97, 98, 100, 101, 101, 103, 104, 105, 108, 109, 110, 117, 139, 140, 286, 288, 288, 296, 300, 316], "A": [24, 24, 24, 24, 41, 41, 41, 41, 44, 44, 47, 47, 47, 47, 53, 53, 54, 54, 55, 55, 55, 55, 63, 63, 66, 66, 69, 69, 69, 69, 76, 76, 80, 80, 80, 80, 82, 82, 82, 82, 94, 94, 96, 96, 96, 96, 100, 100, 100, 100, 104, 104, 104, 104, 104, 104, 113, 113, 140, 140, 291, 291, 291, 291, 306, 306], "L": [29, 29, 29, 29, 35, 35, 36, 36, 42, 42, 46, 46, 52, 52, 54, 54, 56, 56, 61, 61, 61, 61, 65, 65, 68, 68, 71, 71, 72, 72, 78, 78, 80, 80, 80, 80, 82, 82, 83, 83, 85, 85, 86, 86, 91, 91, 98, 98, 101, 101, 103, 103, 106, 106, 108, 108, 109, 109, 141, 141, 288, 288, 292, 292, 309, 309]}, "dispersion_cm-1": {"(ζ, 0, 0)": {"ζ = 0": [0, 0, 0, 36, 36, 43, 43, 43, 43, 43, 49, 49, 51, 52, 52, 55, 56, 56, 57, 57, 59, 64, 64, 64, 64, 67, 70, 71, 71, 71, 71, 72, 74, 74, 80, 80, 81, 84, 84, 84, 87, 90, 93, 95, 96, 96, 98, 100, 100, 101, 101, 104, 105, 107, 107, 108, 108, 119, 137, 141, 288, 289, 290, 294, 294, 318], "ζ = 1/4*": [12, 14, 25, 33, 37, 37, 41, 42, 43, 46, 46, 48, 48, 53, 54, 56, 56, 57, 59, 60, 61, 61, 63, 67, 67, 68, 70, 70, 70, 71, 73, 74, 74, 75, 78, 80, 80, 81, 83, 84, 88, 89, 89, 93, 94, 97, 99, 99, 100, 102, 102, 103, 104, 105, 105, 110, 110, 118, 139, 140, 288, 288, 289, 295, 298, 317], "ζ = 1/2": [21, 24, 27, 30, 38, 40, 41, 42, 43, 44, 46, 47, 48, 51, 55, 56, 57, 58, 58, 60, 63, 64, 64, 65, 66, 67, 70, 70, 72, 73, 74, 74, 75, 76, 78, 79, 79, 80, 81, 85, 86, 88, 89, 92, 93, 97, 97, 98, 100, 101, 101, 103, 104, 105, 108, 109, 110, 117, 139, 140, 286, 288, 288, 296, 300, 316]}, "(ζ, ζ, 0)": {"ζ = 0": [0, 0, 0, 36, 36, 43, 43, 43, 43, 43, 49, 49, 51, 52, 52, 55, 56, 56, 57, 57, 59, 64, 64, 64, 64, 67, 70, 71, 71, 71, 71, 72, 74, 74, 80, 80, 81, 84, 84, 84, 87, 90, 93, 95, 96, 96, 98, 100, 100, 101, 101, 104, 105, 107, 107, 108, 108, 119, 137, 141, 288, 289, 290, 294, 294, 318], "ζ = 1/3*": [25, 25, 31, 31, 33, 37, 42, 43, 43, 45, 45, 46, 51, 53, 53, 53, 58, 59, 59, 63, 63, 64, 65, 65, 66, 66, 67, 73, 73, 73, 75, 75, 75, 75, 77, 77, 80, 81, 81, 83, 88, 88, 91, 92, 92, 95, 97, 97, 100, 100, 100, 103, 106, 106, 107, 107, 115, 115, 140, 140, 286, 288, 288, 299, 299, 314], "ζ = 1/2": [21, 24, 27, 30, 38, 40, 41, 42, 43, 44, 46, 47, 48, 51, 55, 56, 57, 58, 58, 60, 63, 64, 64, 65, 66, 67, 70, 70, 72, 73, 74, 74, 75, 76, 78, 79, 79, 80, 81, 85, 86, 88, 89, 92, 93, 97, 97, 98, 100, 101, 101, 103, 104, 105, 108, 109, 110, 117, 139, 140, 286, 288, 288, 296, 300, 316]}, "(0, 0, ζ)": {"ζ = 0": [0, 0, 0, 36, 36, 43, 43, 43, 43, 43, 49, 49, 51, 52, 52, 55, 56, 56, 57, 58, 59, 64, 64, 64, 64, 67, 70, 71, 71, 71, 71, 72, 74, 74, 75, 80, 80, 84, 84, 87, 90, 93, 93, 96, 96, 97, 98, 98, 100, 101, 101, 105, 105, 107, 107, 108, 108, 118, 137, 141, 289, 290, 290, 294, 294, 318], "ζ = 1/4*": [14, 14, 26, 33, 33, 40, 40, 41, 41, 44, 49, 49, 50, 50, 53, 54, 54, 55, 56, 57, 60, 60, 60, 67, 67, 67, 67, 70, 71, 71, 73, 73, 74, 77, 77, 82, 82, 84, 84, 84, 90, 95, 95, 96, 96, 96, 98, 98, 100, 100, 101, 104, 104, 106, 108, 108, 109, 117, 138, 141, 290, 290, 293, 293, 295, 315], "ζ = 1/2": [24, 24, 24, 24, 41, 41, 41, 41, 44, 44, 47, 47, 47, 47, 53, 53, 54, 54, 55, 55, 55, 55, 63, 63, 66, 66, 69, 69, 69, 69, 76, 76, 80, 80, 80, 80, 82, 82, 82, 82, 94, 94, 96, 96, 96, 96, 100, 100, 100, 100, 104, 104, 104, 104, 104, 104, 113, 113, 140, 140, 291, 291, 291, 291, 306, 306]}}, "density_of_states": {"bin_width_cm-1": 20, "percent_of_modes": [1, 10, 19, 24, 19, 14, 1, 2, 0, 0, 0, 0, 0, 0, 6, 3]}, "mean_frequency_cm-1": 94, "mean_frequency_by_element_cm-1": {"Ba": 83, "O": 287, "I": 69}, "debye_temperature_of_the_mean_frequency_K": 180, "widest_gap_cm-1": 145, "branch_groups": [{"branches": 58, "range_cm-1": [0, 119], "kinetic_energy_percent": {"I": 62, "Ba": 38}}, {"branches": 2, "range_cm-1": [137, 141], "kinetic_energy_percent": {"Ba": 92}}, {"branches": 6, "range_cm-1": [286, 318], "kinetic_energy_percent": {"O": 96}}], "zero_point_energy_meV_per_atom": 17.4, "vibrational_free_energy_meV_per_atom": {"50 K": 15, "100 K": 6, "200 K": -29, "298 K": -75, "600 K": -260, "1000 K": -566}, "vibrational_entropy_J_per_K_mol_atoms": {"50 K": 11.5, "100 K": 24.5, "200 K": 40.1, "298 K": 49.7, "600 K": 66.9, "1000 K": 79.6}, "isochoric_heat_capacity_J_per_K_mol_atoms": {"50 K": 15.7, "100 K": 21.1, "200 K": 23.7, "298 K": 24.3, "600 K": 24.8, "1000 K": 24.9}, "isochoric_specific_heat_at_298_K_J_per_g_K": 0.202, "mean_on_site_force_constant_N_per_m": {"Ba": 66, "O": 80, "I": 39}, "rms_displacement_along_one_axis_at_298_K_Å": {"Ba": 0.129, "O": 0.12, "I": 0.145}, "rms_displacement_along_one_axis_at_0_K_Å": {"Ba": 0.043, "O": 0.065, "I": 0.048}, "rms_displacement_by_axis_at_298_K_Å": {"Ba": {"c": 0.132, "perpendicular to c": 0.128}, "O": {"c": 0.126, "perpendicular to c": 0.118}, "I": {"c": 0.151, "perpendicular to c": 0.141}}}, "ground_state": {"method": "r²SCAN+rVV10", "program": "dft", "energy_above_hull_meV_per_atom": 0, "magnetic_order": "none"}, "notes_on_the_results": {"notes": ["The zone's boundary is listed only where a wave doubles the cell. The softest mode there has 59% of its kinetic energy on I and 40% on Ba, and moves the atoms mostly along c. I moves furthest.", "The remaining notes are on the crystal's structure and ground state.", "The ground state's band edges weren't searched for again with spin–orbit coupling, so its gap with that may be too wide."]}, "run_times": {"this_property": ["r²SCAN+rVV10 single point (22 atoms, 48 k-points): 65 s on 4 vCPUs (AMD EPYC).", "r²SCAN+rVV10 single point, 62 runs: from 22 s (22 atoms, 48 k-points) to 93 s (44 atoms, 24 k-points) on 16 vCPUs, summing to 65 min.", "r²SCAN DFPT permittivity and Born charges with their ground state (22 atoms, 3×3×3 k-mesh, further k-points of its own for the field's response): 55 s on 16 vCPUs (AMD EPYC).", "phonopy, phonon spectrum and thermal properties from given force constants (22 atoms): 3 s on 4 vCPUs (AMD EPYC).", "phonopy, phonon density of states from given force constants (22 atoms): 2 s on 4 vCPUs (AMD EPYC).", "phonopy, phonon dispersion from given force constants (22 atoms): 2 s on 4 vCPUs (AMD EPYC).", "Together these used 18 vCPU-hours."]}}